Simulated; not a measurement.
{"formula": "C19H14FeNO3Re", "space_group": "P-1", "property": "Mössbauer parameters", "of": {"nucleus": "57Fe"}, "method": {"name": "r²SCAN+rVV10", "program": "dft", "known_error": "In our tests its isomer shifts missed 37 measured ones by 0.07 mm/s on average, and its splittings were typically a quarter off, but far more in FeSi, FeP and FeSe and where d orbitals are nearly degenerate."}, "notes": ["The parameters are for atoms at rest. Velocities are for the γ ray of 14.41 keV. The splitting has the sign of eQVzz, for the excited level's tabulated quadrupole moment Q of +160 mb (Stone, IAEA, INDC(NDS)-0833, 2021).", "The isomer shift is against α-iron, at room temperature, from the density at the nucleus by a straight line that is fitted to the measured shifts of 37 sites.", "Spin–orbit coupling is left out, which can move the gradients at and beside Re. In our tests it moved some heavy elements' by next to nothing, and Bi's in Bi₂Se₃ by over half."], "caution": "The crystal's structure or ground state is in some doubt; see the notes after the results.", "values": {"sites": {"Fe": {"isomer_shift_mm_per_s": 0.39, "quadrupole_splitting_mm_per_s": 1.83, "Vzz_1e21_V_per_m2": 10.9, "asymmetry": 0.12, "Vzz_axis": "at 36° to its shortest bond (to C)"}}}, "structure": {"cell": {"a": 7.686, "b": 9.836, "c": 11.281, "alpha": 98.7, "beta": 104.98, "gamma": 98.35}, "sites": [["N", "2i", 0.2043, 0.4172, 0.4961], ["H", "2i", 0.0283, 0.7009, 0.4789], ["H", "2i", 0.0855, 0.7727, 0.9823], ["H", "2i", 0.1093, 0.3513, 0.7235], ["H", "2i", 0.1639, 0.3691, 0.2343], ["H", "2i", 0.1607, 0.5752, 0.1114], ["H", "2i", 0.2228, 0.6035, 0.3622], ["H", "2i", 0.2968, 0.8593, 0.6728], ["H", "2i", 0.3508, 0.5048, 0.9334], ["H", "2i", 0.3648, 0.9164, 0.9232], ["H", "2i", 0.3388, 0.1118, 0.7052], ["H", "2i", 0.3947, 0.3264, 0.1292], ["H", "2i", 0.4365, 0.7488, 0.0704], ["H", "2i", 0.4724, 0.1997, 0.5263], ["H", "2i", 0.4757, 0.3795, 0.3839], ["Re", "2i", 0.0133, 0.0626, 0.2241], ["Fe", "2i", 0.4807, 0.3968, 0.7357], ["C", "2i", 0.0343, 0.7266, 0.6739], ["C", "2i", 0.0358, 0.3005, 0.2248], ["C", "2i", 0.0495, 0.332, 0.4582], ["C", "2i", 0.0957, 0.7742, 0.889], ["C", "2i", 0.0984, 0.1224, 0.8651], ["C", "2i", 0.1128, 0.9929, 0.3712], ["C", "2i", 0.208, 0.8211, 0.7255], ["C", "2i", 0.2269, 0.048, 0.1716], ["C", "2i", 0.2247, 0.4308, 0.7276], ["C", "2i", 0.2444, 0.8494, 0.8576], ["C", "2i", 0.2713, 0.6476, 0.1823], ["C", "2i", 0.2805, 0.4705, 0.6232], ["C", "2i", 0.3019, 0.6639, 0.3147], ["C", "2i", 0.3529, 0.5124, 0.8392], ["C", "2i", 0.4169, 0.7395, 0.1605], ["C", "2i", 0.4458, 0.5754, 0.6725], ["C", "2i", 0.4648, 0.7669, 0.374], ["C", "2i", 0.464, 0.1865, 0.7208], ["C", "2i", 0.4887, 0.6014, 0.8055], ["O", "2i", 0.1731, 0.2325, 0.9236], ["O", "2i", 0.1715, 0.9554, 0.4632], ["O", "2i", 0.3553, 0.0465, 0.136]], "relaxed_in": "r²SCAN+rVV10", "starting_structure": "a measured one from the Crystallography Open Database"}, "ground_state": {"method": "r²SCAN+rVV10", "program": "dft", "energy_above_hull_meV_per_atom": 256, "magnetic_order": "none"}, "notes_on_the_results": {"notes": ["By Löwdin's projections, Fe's d orbitals hold 6.88 electrons, and dxy + dx²−y² − (dxz + dyz)/2 − dz² is +0.60, with z along the axis of Vzz. These counts move charge from anions to cations, so they compare only between sites with like neighbours, and to about 0.03 electron. A positive imbalance makes Vzz more positive, but uneven p orbitals, which aren't counted, often outweigh it.", "The remaining notes are on the crystal's structure and ground state.", "In our tests on crystals of molecules, so narrow a gap in r²SCAN+rVV10 was typically 40 to 50% narrower than HSE06's."]}, "run_times": {"this_property": ["r²SCAN+rVV10 single point with electric field gradients (78 atoms, 60 k-points): 25 s on 16 vCPUs (AMD EPYC).", "r²SCAN+rVV10 single point (78 atoms, 60 k-points): 98 s on 16 vCPUs (Intel Xeon).", "Together these used 33 vCPU-minutes."]}}